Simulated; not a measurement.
{"material": "LaRu₂ on GaN(000-1)", "family": "contacts to nitride semiconductors", "design": {"semiconductor": "GaN", "face": "(000-1)", "contact": "LaRu2"}, "name": "LaRu₂ on GaN(000-1)", "semiconductor": "GaN", "semiconductor_face": "(000-1)", "contact": "LaRu2", "contact_structure": "relaxed from COD 1523459", "contact_space_group": "Fd-3m", "spin": "none, so any magnetic order is left out", "terminating_element": null, "segregated_element": null, "method": "Periodic cells of alternating semiconductor and contact, each with two interfaces and its own orientation of the contact, which takes the strain. The learned potential PET-MAD chose each cell's endings and arrangement. Our DFT code then relaxed all but the semiconductor's middle in r²SCAN (PAW, 480 eV). A barrier joins r²SCAN's Fermi level to the bulk's HSE06 band edges through the electrostatic potential in that middle, with spin–orbit coupling in the valence edge. It is the named face's, and the interface energy is the mean of that face's and the opposite one's. The interface energy is against the bulk semiconductor and the strained contact, whose strain energy is the learned potential's, at the chemical potentials given, which are in the middle of any range that is left free, and against the pure element for any added atoms. That with no reservoir has each cell at the potentials that favour it least, of those that the two crystals allow. A relaxation has settled once its forces are under 0.12 eV/Å and the next step promises under 0.03 eV, or once they are under 0.35 eV/Å and two steps have gained under 0.03 eV.", "check_against_measurements": {"summary": "This method failed its comparison with measurements on such contacts. Against published electron barriers of 13 contacts on GaN and AlN, it was 1.16 eV off (root mean square), though studies of n-type and p-type layers differ by more than that among themselves. Within one study, the difference between two contacts was 1.00 eV off, which is worse than the 0.42 eV of predicting none. AlGaN₂, BN, most compounds and interface energies are unchecked. That comparison came before the search was made to favour stoichiometric faces, and a rerun of most of its cases was still worse than predicting none. The calculated gaps of GaN and AlN are 3.15 and 5.61 eV, against a measured 3.43 (Liu et al., MRS Proceedings) and 6.02 (Physical Review B 82, 075208, 2010). So these values are this method's, and aren't known to be a real contact's.", "properties": {}}, "notes": ["on this polar face the barrier is rough, as the potential's slope in the semiconductor's middle is followed in a straight line to the face", "every interface is clean and at 0 K; the search lets the outer 3 to 4 Å of each crystal mix, which for a reactive metal can take up most or all of the contact, as that may be only 11 Å thick", "the search is short and can miss the lowest arrangement, and the barriers have no image lowering or band bending", "the k-mesh is shifted to leave out the zone's centre, so states at a band's very edge aren't sampled; a negative barrier means that the Fermi level lies in the band, and its size is rough", "VASP supplied the band edges' small steps from the k-mesh to the true extrema, and the spin–orbit shift", "in choosing the cells, any more or less N than a stoichiometric face has was priced at whichever end of the semiconductor's range of chemical potentials favours it least", "the search could add or remove outer atoms, so the element that meets the contact needn't be the one that usually ends this face"], "caution": "Some of these results are doubtful; see the notes after them.", "electron_barrier_eV": 1.89, "hole_barrier_eV": 1.27, "hse06_band_gap_eV": 3.15, "interface_energy_J_per_m2": 0.05, "interface_energy_with_no_reservoir_J_per_m2": 0.24, "values_are": "means over the cells", "cells_without_a_result": 0, "barrier_standard_error_eV": 0.27, "barrier_standard_error_is": "from the 0.27 eV by which such a contact's cells usually scatter", "chemical_potentials_against_the_elements_eV": {"Ga": -0.65, "N": -0.65, "La": -0.15, "Ru": -0.08}, "cells": [{"contact_face": "(111)", "contact_strains_percent": [1.8, 1.8], "area_angstrom2": 26.4, "formula": "Ga26La10N26Ru12", "electron_barrier_eV": 1.89, "hole_barrier_eV": 1.27, "interface_energy_J_per_m2": 0.05, "rough_electron_barrier_at_the_opposite_face_eV": 1.06, "k_mesh": [6, 6, 1], "largest_force_eV_per_angstrom": 0.102, "relaxation_settled": true, "thickest_mixed_layer_angstrom": 3.4, "contact_atoms": 22, "contact_atoms_over_3.6_angstrom_from_the_semiconductors": 15, "structure_from_the_learned_potential": {"lattice_angstrom": [[4.783, 2.761, 0.0], [-4.783, 2.761, 0.0], [-0.798, 0.761, 41.304]], "species": ["Ru", "Ru", "Ru", "La", "Ga", "La", "N", "Ga", "N", "La", "Ga", "Ga", "N", "N", "N", "Ga", "Ga", "Ga", "Ga", "N", "N", "N", "Ga", "Ga", "Ga", "N", "N", "N", "Ga", "Ga", "Ga", "N", "N", "N", "Ga", "Ga", "Ga", "N", "N", "N", "Ga", "Ga", "Ga", "N", "N", "N", "Ga", "Ga", "Ga", "N", "N", "N", "Ga", "Ga", "Ga", "N", "N", "N", "La", "La", "Ru", "La", "Ru", "Ru", "Ru", "La", "Ru", "La", "Ru", "Ru", "Ru", "La", "Ru", "La"], "cartesian_positions_angstrom": [[-2.244, 3.88, -15.726], [0.286, 2.571, -15.637], [0.263, 5.156, -15.62], [2.799, 3.889, -14.209], [1.047, 1.107, -13.588], [-0.511, 3.798, -12.462], [-0.628, 1.222, -12.195], [-3.72, 3.623, -11.029], [0.558, 4.523, -10.445], [2.807, 3.651, -10.264], [0.033, 4.043, -8.577], [1.491, 1.241, -8.514], [-1.592, 2.986, -8.899], [1.602, 3.064, -7.675], [4.768, 3.021, -7.607], [-1.545, 1.608, -7.479], [-1.592, 2.755, -5.453], [0.022, 0.012, -5.57], [1.573, 2.786, -5.592], [-3.197, 3.714, -4.91], [3.186, 3.608, -4.836], [0.013, 3.706, -4.901], [-3.188, 3.682, -2.917], [3.188, 3.682, -2.917], [0.0, 3.682, -2.917], [-1.594, 2.761, -2.277], [0.0, 0.0, -2.277], [1.594, 2.761, -2.277], [-1.594, 2.761, -0.32], [0.0, 0.0, -0.32], [1.594, 2.761, -0.32], [-3.188, 3.682, 0.32], [3.188, 3.682, 0.32], [0.0, 3.682, 0.32], [-3.188, 3.682, 2.277], [3.188, 3.682, 2.277], [0.0, 3.682, 2.277], [-1.594, 2.761, 2.917], [0.0, 0.0, 2.917], [1.594, 2.761, 2.917], [-1.595, 2.764, 4.871], [0.002, 0.002, 4.871], [1.595, 2.765, 4.871], [-3.189, 3.686, 5.506], [3.191, 3.684, 5.505], [-0.001, 3.682, 5.506], [-1.59, 0.927, 7.461], [1.589, 0.925, 7.462], [0.001, 3.68, 7.462], [-1.601, 2.77, 8.089], [1.602, 2.767, 8.089], [-0.002, 5.517, 8.09], [1.653, 2.797, 10.044], [-1.649, 2.8, 10.046], [-0.003, 5.463, 10.047], [1.557, 0.939, 10.732], [0.006, 3.646, 10.735], [-1.564, 0.95, 10.739], [0.008, 1.85, 12.413], [1.578, 4.592, 14.463], [-0.013, 1.82, 14.84], [3.174, 1.83, 15.41], [-3.928, 3.211, 16.963], [0.848, 3.224, 16.97], [-1.534, 1.834, 17.011], [-1.465, 4.608, 18.632], [-3.053, 1.844, 19.196], [0.143, 1.845, 19.596], [-2.249, 3.27, 21.277], [2.528, 3.191, 21.285], [0.103, 4.606, 21.292], [0.103, 1.855, 22.88], [-1.498, 4.622, 23.6], [-3.01, 1.868, 23.9]]}, "structure_relaxed_in_r2scan": {"lattice_angstrom": [[4.783, 2.761, 0.0], [-4.783, 2.761, 0.0], [-0.959, 0.824, 41.377]], "species": ["Ru", "Ru", "Ru", "La", "Ga", "La", "N", "Ga", "N", "La", "Ga", "Ga", "N", "N", "N", "Ga", "Ga", "Ga", "Ga", "N", "N", "N", "Ga", "Ga", "Ga", "N", "N", "N", "Ga", "Ga", "Ga", "N", "N", "N", "Ga", "Ga", "Ga", "N", "N", "N", "Ga", "Ga", "Ga", "N", "N", "N", "Ga", "Ga", "Ga", "N", "N", "N", "Ga", "Ga", "Ga", "N", "N", "N", "La", "La", "Ru", "La", "Ru", "Ru", "Ru", "La", "Ru", "La", "Ru", "Ru", "Ru", "La", "Ru", "La"], "cartesian_positions_angstrom": [[-2.169, 3.819, -15.688], [0.303, 2.418, -15.658], [0.29, 5.187, -15.659], [2.785, 3.813, -14.19], [1.044, 1.031, -13.578], [-0.488, 3.722, -12.396], [-0.625, 1.132, -12.197], [-3.71, 3.598, -10.992], [0.59, 4.48, -10.441], [2.833, 3.596, -10.218], [0.042, 4.02, -8.566], [1.501, 1.216, -8.467], [-1.593, 2.963, -8.944], [1.618, 3.058, -7.662], [4.756, 3.019, -7.605], [-1.55, 1.616, -7.476], [-1.597, 2.771, -5.454], [0.013, 0.021, -5.565], [1.573, 2.798, -5.58], [-3.205, 3.722, -4.906], [3.184, 3.624, -4.831], [0.011, 3.715, -4.896], [-3.188, 3.682, -2.917], [3.188, 3.682, -2.917], [0.0, 3.682, -2.917], [-1.594, 2.761, -2.277], [0.0, 0.0, -2.277], [1.594, 2.761, -2.277], [-1.594, 2.761, -0.32], [0.0, 0.0, -0.32], [1.594, 2.761, -0.32], [-3.188, 3.682, 0.32], [3.188, 3.682, 0.32], [0.0, 3.682, 0.32], [-3.188, 3.682, 2.277], [3.188, 3.682, 2.277], [0.0, 3.682, 2.277], [-1.594, 2.761, 2.917], [0.0, 0.0, 2.917], [1.594, 2.761, 2.917], [-1.592, 2.761, 4.874], [0.003, -0.002, 4.874], [1.598, 2.761, 4.874], [-3.187, 3.681, 5.505], [3.193, 3.682, 5.504], [0.003, 3.679, 5.504], [-1.584, 0.922, 7.462], [1.596, 0.921, 7.464], [0.005, 3.675, 7.463], [-1.595, 2.764, 8.091], [1.607, 2.763, 8.089], [0.005, 5.513, 8.089], [1.66, 2.791, 10.046], [-1.64, 2.793, 10.049], [0.005, 5.454, 10.047], [1.564, 0.934, 10.727], [0.014, 3.639, 10.731], [-1.554, 0.943, 10.733], [0.019, 1.833, 12.413], [1.63, 4.592, 14.503], [0.044, 1.83, 14.778], [3.238, 1.829, 15.519], [-3.922, 3.238, 17.005], [0.863, 3.179, 17.003], [-1.518, 1.817, 17.02], [-1.462, 4.569, 18.724], [-3.062, 1.807, 19.153], [0.119, 1.817, 19.692], [-2.298, 3.243, 21.352], [2.508, 3.212, 21.354], [0.096, 4.629, 21.369], [0.062, 1.91, 22.916], [-1.571, 4.672, 23.662], [-3.137, 1.905, 23.989]]}}], "notes_on_the_results": {"notes": ["in its cell the two crystals have mixed, so the interface isn't abrupt: the barrier there is that of the mixed layer found, and not of the contact's own crystal and face, and the interface energy includes the heat of that reaction, as far as this thin cell and short search let it go", "the search could add or remove atoms at the chemical potentials given, as if from a reservoir, and the interface energy includes what that gained; had the two crystals been their only source, with pure elements left over, the same cells would give 0.24 J/m², or less if those elements reacted in turn", "the learned potential has this contact's own cell up to 5% from r²SCAN's, so its choice of cells, and the strain energy that the interface energy rests on, are less sure"]}, "run_times": ["structure search with the learned potential PET-MAD (74 atoms): 440 s on 16 vCPUs (AMD EPYC).", "r²SCAN relaxation in our DFT code (74 atoms): 320 s on 16 vCPUs (Intel Xeon).", "r²SCAN single point in our DFT code (74 atoms): 200 s on 16 vCPUs (AMD EPYC)."]}